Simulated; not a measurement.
{"formula": "NaSrRu2O8", "space_group": "I-4", "property": "magnetic ground state among collinear orders", "method": {"name": "r²SCAN", "program": "dft", "known_error": "On oxides and halides that come out as metals without a U in our tests, it told rightly whether a magnet has a net moment or is an antiferromagnet in 25 of 44, and gave moments to 32 of 38 that have no magnetic order. Its competing phases and elements may have used any of our builds. Put on one zero, their energies agreed within 0.13 meV per atom in nine of ten, but about one magnetic run in fifty ended in another state."}, "notes": ["The moments are spins alone, and a site's is that within a sphere whose radius is about 0.4 of its atom's shortest bond. That holds only a third to three quarters of a 4d or 5d ion's spin.", "A label such as Ru1 counts that element's sites, in the structure's order.", "The polarisation is averaged over about 0.1 eV.", "Without a U, r²SCAN can turn an insulating oxide or halide with moments into a metal.", "r²SCAN can give a metal moments that are too large, or that the real one lacks, and can choose the wrong order."], "caution": "Some of these results are doubtful; see the notes after them.", "values": {"magnetic_order": "ferromagnetic", "kind_of_order_is_decided_in_this_method": false, "net_moment_μB_per_formula_unit": 3.0, "magnetisation_T": 0.21, "site_moments_μB": {"Ru1": 0.58, "Ru2": 0.61, "O1": 0.13, "O2": 0.12}, "spin_polarisation_at_fermi_level_percent": 100, "whole_band_gap_of_the_insulating_spin_eV": 2.62, "list_of_orders": [{"order": "parallel spins", "energy_meV_per_magnetic_atom": 0}, {"order": "spins opposed in 1/4 of the Ru1–Ru2 pairs at 4.00 Å, half of the Ru1–Ru1 pairs at 5.33 Å and half of the Ru2–Ru2 pairs at 5.33 Å", "energy_meV_per_magnetic_atom": 0.7}, {"order": "spins opposed in half of the Ru1–Ru2 pairs at 4.00 Å, all of the Ru1–Ru1 pairs at 5.33 Å and all of the Ru2–Ru2 pairs at 5.33 Å", "energy_meV_per_magnetic_atom": 2.3}, {"order": "spins opposed in all of the Ru1–Ru2 pairs at 4.00 Å, none of the Ru1–Ru1 pairs at 5.33 Å and none of the Ru2–Ru2 pairs at 5.33 Å", "energy_meV_per_magnetic_atom": 3.7}]}, "structure": {"cell": {"a": 5.329, "c": 11.951}, "sites": [["Na", "2a", 0, 0, 0], ["Sr", "2c", 0, 0.5, 0.25], ["Ru", "2b", 0, 0, 0.5], ["Ru", "2d", 0, 0.5, 0.75], ["O", "8g", 0.1331, 0.2579, 0.8294], ["O", "8g", 0.1383, 0.7618, 0.4207]], "relaxed_in": "r²SCAN", "starting_structure": "a calculated one from the Alexandria database"}, "ground_state": {"method": "r²SCAN", "program": "dft", "energy_above_hull_meV_per_atom": 25}, "notes_on_the_results": {"notes": ["By their coarse meshes of k-points, the list's energies can be several meV off.", "The magnetic order is undecided, since the lowest states are too close to rank with confidence. One of them has opposed spins and no net moment, and the values are for another.", "This is the lowest state found from 12 collinear starts. The list's distances and energies, per Ru, are from rougher runs with fewer k-points, on the structure relaxed from parallel spins. With the two compared states relaxed and with the full k-points, the best other state lies 0.2 meV per Ru higher. The list leaves out further states, from +2.6 up.", "The Ru ions lie on a symmetry axis and, by a rough count from the net moment, may have their d level partly filled. Uniform strains that split it led to no clearly lower state, but no run started from a Jahn–Teller distortion that alternates from ion to ion. So r²SCAN could have missed a gap that needs such a distortion, or an order of the orbitals or charges.", "It is a half-metal, with its gap in the minority spin.", "The ground state leaves out spin–orbit coupling, which is strong on Ru, and can change or remove the moments, and with them the order and any gap."]}}